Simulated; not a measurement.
{"formula": "MoN", "space_group": "P-6m2", "property": "dilute substitutional solute", "of": {"solute": "V", "on_the_site_of": "Mo"}, "method": {"name": "r²SCAN supercell, relaxed in a fixed cell and corrected for its strain", "program": "dft", "known_error": "In pure non-magnetic metals, plain r²SCAN missed 22 measured heats of solution by 0.13 eV on average and up to 0.5, 32 changes of volume by 0.6 Å³ and up to 3.8, with transition metals' the worst, and 18 bindings with a vacancy by 0.07 eV and up to 0.2, and all three heats at saturation were 0.3 to 0.7 eV too high; no compound was checked."}, "notes": ["One atom of V took the place of one of Mo in a supercell of 64 atoms that repeats every 9.5 Å, and the atoms were relaxed in the fixed cell."], "caution": "The crystal's structure or ground state is in some doubt; see the notes after the results.", "structure": {"cell": {"a": 2.862, "c": 2.84}, "sites": [["Mo", "1a", 0, 0, 0], ["N", "1d", "1/3", "2/3", 0.5]], "relaxed_in": "r²SCAN", "starting_structure": "a calculated one from the Open Quantum Materials Database"}, "values": {"replaces": "Mo", "heat_of_solution_from_its_element_eV": -2.02, "chemical_potential_of_the_replaced_atom_for_that_heat_from_its_element_eV": 0.0, "heat_of_solution_at_saturation_eV": -0.4, "change_of_volume_Å3_per_solute_atom": -3.0}, "ground_state": {"method": "r²SCAN", "program": "dft", "energy_above_hull_meV_per_atom": 140, "magnetic_order": "none"}, "notes_on_the_results": {"notes": ["Its heat of solution on Mo is −2.02 eV, counted from bcc V (space group Im-3m), so dissolving it gives off heat. By these energies the host lies above a mixture of other phases, and so can't grow in equilibrium. The conditions that those would set stand in for its growth, with a chemical potential, counted from the element at 0 K, of 0.00 eV for Mo. At saturation the heat on Mo is −0.40 eV, with chemical potentials, counted from the elements at 0 K, of −1.62 eV for V and 0.00 eV for Mo, in equilibrium with elemental Mo, solid Mo₅N₆ (structure by analogy) and solid VN from the Materials Project. That heat depends on how stable solid Mo₅N₆ really is, for which only a predicted structure was used. With little or no cost even then, it may dissolve far beyond the dilute limit, or form a compound that isn't listed. The other elements' sites weren't calculated, and may be cheaper. The host lies 140 meV per atom above its competing phases of other formulas, and is taken as level with them for the chemical potentials, which is a convention: setting them by the host and some of those phases could move a heat by many times that much.", "Relaxing moves the nearest atoms: 6 N by 0.05 Å inwards. The V stays on the site, and as nearest neighbours has 6 N at 2.13 Å. By the cell's stress and the host's bulk modulus, each atom of V would shrink the crystal by 3.0 Å³, or 30% of a mean atom's volume. For the fixed cell's strain, 0.01 eV has been taken off its energy there. The V has next to no moment.", "No site between the atoms was calculated. The cell was relaxed again after the V had been pushed 0.3 Å off its place, so that no symmetry could hold it. That gained no more than 0.02 eV. A lower form may still have been missed. Zero-point motion and the entropy of vibrations are left out.", "The remaining notes are on the crystal's structure and ground state.", "Another structure of this formula, a measured one (COD 1532798) in space group P6_3mc, lies 107 meV per atom below the crystal."]}, "run_times": {"this_property": ["Choice of a supercell: 4 s on 16 vCPUs (AMD EPYC).", "r²SCAN single point (2 atoms, 6,912 k-points): 7 s on 4 vCPUs (Intel Xeon 6975P-C).", "r²SCAN single point, 2 runs (2 atoms, 6,912 k-points): 12 to 14 s each on 4 vCPUs (AMD EPYC).", "r²SCAN single point, 2 runs (64 atoms): 46 s (3×3×3 k-mesh, spin-polarised) and 93 s (6×6×6 k-mesh) on 16 vCPUs (AMD EPYC).", "r²SCAN relaxation in a fixed cell, 5 runs (64 atoms, 3×3×3 k-mesh): from 28 s (4 steps) to 92 s (spin-polarised, 5 steps) on 16 vCPUs (AMD EPYC), summing to 4.9 min.", "Together these used 2.0 vCPU-hours.", "Its runs, timed or not, include those on the perfect crystal, but not any shared ones behind its elements' energies and its competing phases."]}}